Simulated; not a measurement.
{"formula": "CsTbS2", "space_group": "R-3m", "property": "electric field gradients and quadrupole couplings", "method": {"name": "r²SCAN+rVV10", "program": "our DFT code", "known_error": "In our tests on 74 crystals, 83 quadrupole couplings of various elements lay typically 10% from the measured ones, and within 25% four times in five, though small ones can be far off."}, "notes": ["The gradients are for atoms at rest. Vzz is the tensor's principal value of largest size. A coupling is the size of eQVzz/h, for the isotope's tabulated quadrupole moment Q (Stone, IAEA, INDC(NDS)-0833, 2021).", "Any hyperfine field from the 4f moments of Tb is left out.", "The remaining notes are on the crystal's structure and ground state.", "Tb is calculated as trivalent, with its 4f electrons held in the core, so their moment and levels are left out. Its PAW file is pslibrary's, regenerated with an added f projector that was set by agreement with VASP.", "The gap in r²SCAN+rVV10 is usually too narrow, but the 4f levels that are left out, above all Pr's and Tb's, can really lie inside a wide gap, and make the real one narrower still."], "structure": {"cell": {"a": 4.073, "c": 24.077}, "sites": [["Cs", "3a", 0, 0, 0], ["Tb", "3b", 0, 0, 0.5], ["S", "6c", 0, 0, 0.2279]], "relaxed_in": "r²SCAN+rVV10", "starting_structure": "a calculated one from the Materials Project"}, "values": {"sites": {"Cs": {"Vzz_1e21_V_per_m2": -17.7, "asymmetry": 0.0, "isotope": "133Cs", "quadrupole_coupling_size_MHz": 1.47, "highest_NQR_line_MHz": 0.314}, "Tb": {"Vzz_1e21_V_per_m2": null}, "S": {"Vzz_1e21_V_per_m2": -0.198, "asymmetry": 0.0, "Vzz_axis": "along c", "isotope": "33S", "quadrupole_coupling_size_MHz": 0.332, "highest_NQR_line_MHz": 0.166}}}, "ground_state": {"method": "r²SCAN+rVV10", "program": "our DFT code", "energy_above_hull_meV_per_atom": 0, "magnetic_order_without_4f_moments": "none"}, "notes_on_the_results": {"notes": ["In 10²¹ V/m², Vzz comes out as +4.82 (asymmetry 0.00) at Tb. That isn't given as a value, since the 4f electrons are frozen as a round shell, which leaves out their own gradient.", "By Löwdin's projections, S's p orbital along the axis of Vzz holds 1.59 electrons, and the two across it 1.60 each on average. These counts move charge from anions to cations, so they compare only between sites with like neighbours, and to about 0.03 electron. In our tests an imbalance of under 0.2 electron followed the gradient poorly."]}, "run_times": {"this_property": ["Our DFT code, r²SCAN+rVV10 single point with electric field gradients (4 atoms, 392 k-points): 8 s on 4 vCPUs (AMD EPYC).", "Our DFT code, r²SCAN+rVV10 single point (4 atoms, 392 k-points): 8 s on 4 vCPUs (AMD EPYC).", "Together these used 64 vCPU-seconds."]}}